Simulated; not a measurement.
{"series": "Ru(tmm)(CO)3* + O* → Ru(tmm)(CO)2* + CO2* (tmm is trimethylenemethane, C4H6) on Ru(0001)", "what_changes": "the layer that covers the face", "about": "These values are gathered from the members' own records, and the series may have further members that aren't given here. A pair of members is compared in the methods that have both. The methods disagree on it if two put it in opposite orders, each by more than any stated margin, and it's otherwise too close to tell if one is within that margin. Signs are counted likewise. A percentage is null where the mean size is within the margin. Agreement between methods doesn't show that they're right.", "quantities": [{"quantity": "the top above the reactants, in eV", "methods_and_checks": ["Plane-wave PAW DFT. rev-vdW-DF2 made the structures and vibrations, from starts that learned potentials proposed, and r²SCAN+rVV10, optB88-vdW and RPBE are single points on those structures. optB88-vdW is close kin to rev-vdW-DF2, so their agreement shows little. RPBE has no dispersion, so it binds large fragments too weakly, to the slab and to each other. A star marks what is adsorbed. Energies are electronic, with no zero-point energy unless they say so. PET-MAD ran with D3 dispersion. A covered cell keeps its whole layer, and no barrier to getting through that is counted. Against 15 barriers of small molecules on Ru, Rh, Ir and NiAl, derived from measurements (three are those of functionals that match molecular beams, one of them RPBE), the mean absolute error was 0.41 eV (46% of the mean size) in rev-vdW-DF2, 0.50 (55%) in r²SCAN+rVV10, 0.35 (39%) in optB88-vdW and 0.16 (18%) in RPBE. On average rev-vdW-DF2 put the 7 from the gas 0.56 eV (77%) too low, the 5 splittings on the surface 0.29 eV (31%) too low and the 3 recombinations 0.28 eV (22%) too high. In rev-vdW-DF2, 29 differences between them of over 0.2 eV (0.87 on average) were 58% off, and 86% had the right sign. So rev-vdW-DF2 missed our pass mark (0.2 eV and 25%, with differences under 50% off and 85% right in sign). RPBE met it. Trends between faces are barely tested. No measured case had a halogen, a precursor or a large ligand, or was on Mo or a silicide. That check is of clean faces. Among spectators only two values were checked, water's binding among O on Ru and CO's barrier to burning among O on Rh (with 0.44 of a layer, against the measured 0.5), and the mean absolute error was 0.18 eV (20% of the mean size) in rev-vdW-DF2, 0.33 (37%) in r²SCAN+rVV10, 0.18 (21%) in optB88-vdW and 0.27 (30%) in RPBE. These are too few for a pass."], "members": [{"member": "none", "note": "On the lowest proposed path DFT couldn't converge this step's saddle, so the barrier is only an estimate, which may be too high or too low.", "rev-vdW-DF2": 1.52, "r²SCAN+rVV10": 1.67, "optB88-vdW": 1.52, "RPBE": 1.56}, {"member": "O*, 8 in the cell, or 5.0 a nm²", "note": "Its own record lists doubts.", "rev-vdW-DF2": 1.34, "r²SCAN+rVV10": 1.51, "optB88-vdW": 1.32, "RPBE": 1.33}], "agreement": {"margin": 0.05, "all methods but RPBE": {"on_each_member's_sign": {"agree": 2, "disagree": 0}, "on_each_pair's_order": {"agree": 1, "disagree": 0}}, "all methods": {"on_each_member's_sign": {"agree": 2, "disagree": 0}, "on_each_pair's_order": {"agree": 1, "disagree": 0}}, "r²SCAN+rVV10 against rev-vdW-DF2": {"on_each_member's_sign": {"agree": 2, "disagree": 0}, "on_each_pair's_order": {"agree": 1, "disagree": 0}, "mean_difference": 0.16, "mean_absolute_difference_as_percent_of_the_mean_size": 11.2, "mean_absolute_difference_in_changes_between_members_as_percent_of_their_mean_size": 11.1}, "optB88-vdW against rev-vdW-DF2": {"on_each_member's_sign": {"agree": 2, "disagree": 0}, "on_each_pair's_order": {"agree": 1, "disagree": 0}, "mean_difference": -0.01, "mean_absolute_difference_as_percent_of_the_mean_size": 0.7, "mean_absolute_difference_in_changes_between_members_as_percent_of_their_mean_size": 11.1}, "RPBE against rev-vdW-DF2": {"on_each_member's_sign": {"agree": 2, "disagree": 0}, "on_each_pair's_order": {"agree": 1, "disagree": 0}, "mean_difference": 0.015, "mean_absolute_difference_as_percent_of_the_mean_size": 1.7, "mean_absolute_difference_in_changes_between_members_as_percent_of_their_mean_size": 27.8}}}]}